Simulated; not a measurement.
{"molecule": "FeCl2", "what": "How iron dichloride ionises, takes up an electron and breaks into ions, in the gas", "formula": "Cl2Fe", "about": "Each species is calculated as one molecule in vacuum, in its lowest form found. Molecules are chosen to fill series, and some have never been made.", "series": ["The ions of MCl2, in the gas", "The ions of FeX2, in the gas", "The ions of FeCp₂₋ₙClₙ, in the gas", "The ions of FeClₙ, in the gas", "The ions of FeCl2(CO)ₙ, in the gas", "Ions by the loss of Cl from MCl2, in the gas", "Ions by the loss of X from FeX2, in the gas", "Ions by the loss of Cl from FeClₙ, in the gas", "Ions by the loss of Cl from FeCl2(CO)ₙ, in the gas"], "method": {"program": "PySCF 2.15.1, with density fitting. Our own code converges most of its orbitals, by direct minimisation, moves the atoms, and does some of its sums in a faster order.", "structures": "Relaxed in ωB97X-D3(BJ) and def2-TZVP (def2-SVP on C and H past 12 atoms), with core potentials beyond Kr, and with diffuse s and p functions for an anion. Differences of its forces gave the harmonic vibrations. Hirshfeld's charges and spins rest on spherical, spin-restricted Hartree–Fock atoms in their ground configurations, with fractional fillings.", "search": "A neutral's shapes, conformers and spins were searched with the learned potential OrbMol-v2, and then with DFT. Each ion was relaxed in its likely spins, first in def2-SVP, from the neutral's structure, from forms that the potential proposed and, with up to 8 atoms, from stretched and bent ones. It's the lowest form that any start reached, even if its bonds changed. Other isomers weren't searched for, and may lie lower.", "energies": "Differences of single points on those structures, with all electrons and scalar relativity (X2C), in x2c-TZVPPall with diffuse s, p and d functions (on H, x2c-TZVPall with a diffuse s). Each electronic state is the lowest found in ωB97X-D3(BJ), and the other methods start from it. Open shells are unrestricted, and so is a singlet where that was found to lower it. The main method is ωB97M-V, whose VV10 term is added after convergence, and B2GP-PLYP is a double hybrid. Each species has the spin that is lowest in ωB97M-V, unless all three other functionals put another lower. PBE0, and r²SCAN more so, tend to spread a hole or an extra electron too widely, which makes such ions too stable. An anion counts only if it holds its electron, in ωB97M-V and at its own structure, since the energy of one that doesn't depends on the basis.", "CCSD(T)": "On BHandHLYP's determinant of the same state, in x2c-QZVPPall with diffuse s to f functions (on H, x2c-TZVPPall with diffuse s and p). The empty orbitals are cut to the natural ones with fillings over about 10⁻⁴, and MP2 adds the rest. The valence is correlated, with the outer core of groups 1 to 12 and the filled d shell of groups 13 and 14. It isn't extrapolated to a complete basis.", "shared_terms": "Every method's value includes the same spin–orbit shift, from two-component X2C with Boettger's screening, in a split-valence basis, with 30% exact and 70% non-collinear Slater exchange, whose spin part is scaled where a transition metal's spin would otherwise change. In tests that scaling itself lowered a state by up to 0.14 eV (2% of an ionisation energy), and which states had it isn't recorded. The shift can also miss much of a degenerate level's lowering, which matters most in small radicals of heavy metals. Adiabatic values and thresholds are for 0 K, with the same unscaled zero-point energies. Vertical ones have none. An affinity is positive where the anion lies below the neutral.", "neutrals_whose_search_was_refined_in_PBE0-D3(BJ)_in_dft": ["FeCl2", "FeCl"]}, "checks_against_measurements": ["On 24 measured vertical ionisation energies of transition metals' compounds (d⁰ and d¹⁰ halides and oxides, metallocenes and two carbonyls), ωB97M-V is off by a mean of 0.22 eV (2.3%), which passes the limit of 5% that was set beforehand, as do its trends. It had no case like this one, so this counts as unchecked.", "On 23 measured adiabatic ionisation energies of transition metals' compounds (small oxides, carbonyls, Cp compounds and three monofluorides), ωB97M-V is off by a mean of 0.22 eV (2.9%), which passes the limit of 5% that was set beforehand, as do its trends. It had no case like this one, so this counts as unchecked.", "On 36 measured adiabatic electron affinities of transition metals' compounds (mostly oxides and carbonyls, with only two halides), ωB97M-V is off by a mean of 0.20 eV (9.8%), which passes the limit of 12% that was set beforehand, as do its trends. It had no case like this one, so this counts as unchecked.", "On 14 measured vertical detachment energies (two thirds of them of metal halides' closed-shell anions), ωB97M-V is off by a mean of 0.13 eV (2.7%), but that is too few to judge. It gave no value for 1 more. Its mean signed error is -2.0%, and its largest is 0.22 eV. Its differences between related molecules are 17% off, and 5 of the 5 that are clearly not zero have the right sign. The other methods' mean errors are PBE0-D3(BJ) 11.1% on 14, r²SCAN-D4 15.0% on 14, B2GP-PLYP-D3(BJ) 5.4% on 14, CCSD(T) 1.2% on 14.", "On 16 measured thresholds of dissociative ionisation (of halomethanes, three hydrides and three carbonyls), ωB97M-V is off by a mean of 0.25 eV (2.1%), which passes the limit of 3% that was set beforehand, as do its trends. It had no case like this one, so this counts as unchecked.", "Vertical affinities and the other thresholds have no check of their own."], "check_of_the_search": "120 of these molecules, of up to 25 atoms, were drawn at random and calculated again from other starts, with twice the search. Of 63 main-group ones, 59 kept their ionisation energies and adiabatic affinity within 0.05 eV (about 0.5% of an ionisation energy), and in 1 a value changed by over 0.2 eV or only one search found the ion. Of 57 with a transition metal, 54 kept their ionisation energies and adiabatic affinity within 0.05 eV (about 0.5% of an ionisation energy), and in none a value changed by over 0.2 eV or only one search found the ion.", "check_in_a_second_code": "Psi4 1.11 repeated ωB97M-V's single points for 56 small molecules drawn at random, from its own first guess and with no search for the electronic state. Of 99 adiabatic ionisation energies and affinities, 88 agree within 0.02 eV (about 0.2% of an ionisation energy, or 1% of an affinity), and 9 differ by over 0.1 eV. In 8 of those Psi4's total energies are the higher, as they would be if it stopped in a higher state. The median difference is 0.3 meV. ", "doubts": ["Some of these results are doubtful; see the notes after them."], "ionisation": {"vertical_ionisation_energy": {"eV": {"ωB97M-V": 10.54, "PBE0-D3(BJ)": 10.18, "r²SCAN-D4": 9.76, "B2GP-PLYP-D3(BJ)": 10.43, "CCSD(T)": 10.26}, "agreement": "They agree on its sign, and span 0.78 eV (7% of ωB97M-V's).", "of_which_eV": {"spin–orbit": 0.0}}, "adiabatic_ionisation_energy": {"eV": {"ωB97M-V": 10.37, "PBE0-D3(BJ)": 10.06, "r²SCAN-D4": 9.61, "B2GP-PLYP-D3(BJ)": 10.28, "CCSD(T)": 10.1}, "agreement": "They agree on its sign, and span 0.76 eV (7% of ωB97M-V's).", "of_which_eV": {"zero-point": 0.01, "spin–orbit": 0.0}}, "the_ion's_relaxation_from_the_neutral's_structure_in_ωB97M-V_eV": -0.18, "the_orbital_that_is_emptied_in_ωB97M-V": {"percent_on": {"Fe 3d": 100}, "rms_radius_Å": 0.7, "without_that_electron_it_is_a": "sextet"}}, "attachment": {"vertical_electron_affinity": {"eV": {"ωB97M-V": 2.09, "PBE0-D3(BJ)": 1.89, "r²SCAN-D4": 2.08, "B2GP-PLYP-D3(BJ)": 1.92, "CCSD(T)": 1.95}, "agreement": "They agree on its sign, and span 0.20 eV (10% of ωB97M-V's).", "of_which_eV": {"spin–orbit": 0.0}}, "adiabatic_electron_affinity": {"eV": {"ωB97M-V": 2.13, "PBE0-D3(BJ)": 1.91, "r²SCAN-D4": 2.07, "B2GP-PLYP-D3(BJ)": 1.92, "CCSD(T)": 1.96}, "agreement": "They agree on its sign, and span 0.22 eV (10% of ωB97M-V's).", "of_which_eV": {"zero-point": 0.01, "spin–orbit": 0.0}}, "anion's_vertical_detachment_energy": {"eV": {"ωB97M-V": 2.18, "PBE0-D3(BJ)": 1.97, "r²SCAN-D4": 2.17, "B2GP-PLYP-D3(BJ)": 1.97, "CCSD(T)": 2.02}, "agreement": "They agree on its sign, and span 0.21 eV (10% of ωB97M-V's).", "of_which_eV": {"spin–orbit": 0.0}}, "the_ion's_relaxation_from_the_neutral's_structure_in_ωB97M-V_eV": -0.03, "the_extra_electron's_orbital_in_the_relaxed_anion_in_ωB97M-V": {"percent_on": {"Fe 3d": 60, "Fe 4s": 38}, "rms_radius_Å": 1.4, "without_that_electron_it_is_a": "quintet"}}, "breaking": {"a_threshold_is": "The least energy that an electron has to bring, for two parts at rest in their lowest forms. An ion can appear later than that, since no barrier or rate of breaking is calculated, and attachment happens only at the molecule's resonances, which aren't calculated either. A negative threshold means that the step gives out energy. To break a bond into neutrals or an ion pair, an electron usually has to excite the molecule first, which can take several eV more than the energy given. Only the breaks that are listed were calculated, and another, such as one within a ligand or the loss of H2 or HX, may need less.", "breaks": [{"parts": [{"species": "FeCl", "name": "iron monochloride", "spins": {"FeCl": "sextet", "FeCl⁺": "quintet", "FeCl⁻": "quintet"}, "in_ωB97M-V_eV": {"adiabatic ionisation energy": 7.82, "adiabatic electron affinity": 1.76}}, {"species": "Cl", "name": "chlorine atom", "spins": {"Cl": "doublet", "Cl⁺": "triplet", "Cl⁻": "singlet"}, "in_ωB97M-V_eV": {"adiabatic ionisation energy": 12.99, "adiabatic electron affinity": 3.59}}], "thresholds": [{"bond dissociation energy at 0 K": "FeCl2 → FeCl + Cl", "eV": {"ωB97M-V": 4.81, "PBE0-D3(BJ)": 4.64, "r²SCAN-D4": 4.74, "B2GP-PLYP-D3(BJ)": 4.61, "CCSD(T)": 4.68}, "agreement": "They agree on its sign, and span 0.20 eV (4% of ωB97M-V's).", "of_which_eV": {"zero-point": -0.04, "spin–orbit": -0.04}}, {"dissociative ionisation": "e⁻ + FeCl2 → FeCl⁺ + Cl + 2 e⁻", "eV": {"ωB97M-V": 12.63, "PBE0-D3(BJ)": 12.61, "r²SCAN-D4": 12.71, "B2GP-PLYP-D3(BJ)": 12.6, "CCSD(T)": 12.69}, "agreement": "They agree on its sign, and span 0.11 eV (1% of ωB97M-V's).", "of_which_eV": {"zero-point": -0.03, "spin–orbit": -0.04}, "dissociation_energy_of_FeCl2⁺_into_these_in_ωB97M-V_eV": 2.26}, {"dissociative ionisation": "e⁻ + FeCl2 → FeCl + Cl⁺ + 2 e⁻", "eV": {"ωB97M-V": 17.79, "PBE0-D3(BJ)": 17.62, "r²SCAN-D4": 17.76, "B2GP-PLYP-D3(BJ)": 17.5, "CCSD(T)": 17.58}, "agreement": "They agree on its sign, and span 0.29 eV (2% of ωB97M-V's).", "of_which_eV": {"zero-point": -0.04, "spin–orbit": -0.01}, "dissociation_energy_of_FeCl2⁺_into_these_in_ωB97M-V_eV": 7.43}, {"dissociative attachment": "e⁻ + FeCl2 → FeCl⁻ + Cl", "eV": {"ωB97M-V": 3.05, "PBE0-D3(BJ)": 3.12, "r²SCAN-D4": 3.07, "B2GP-PLYP-D3(BJ)": 3.12, "CCSD(T)": 3.05}, "agreement": "They agree on its sign, and span 0.07 eV (2% of ωB97M-V's).", "of_which_eV": {"zero-point": -0.05, "spin–orbit": -0.04}, "dissociation_energy_of_FeCl2⁻_into_these_in_ωB97M-V_eV": 5.18}, {"dissociative attachment": "e⁻ + FeCl2 → FeCl + Cl⁻", "eV": {"ωB97M-V": 1.22, "PBE0-D3(BJ)": 1.12, "r²SCAN-D4": 1.17, "B2GP-PLYP-D3(BJ)": 1.11, "CCSD(T)": 1.16}, "agreement": "They agree on its sign, and span 0.11 eV (9% of ωB97M-V's).", "of_which_eV": {"zero-point": -0.04, "spin–orbit": 0.0}, "dissociation_energy_of_FeCl2⁻_into_these_in_ωB97M-V_eV": 3.35}, {"ion pair": "e⁻ + FeCl2 → FeCl⁺ + Cl⁻ + e⁻", "eV": {"ωB97M-V": 9.04, "PBE0-D3(BJ)": 9.09, "r²SCAN-D4": 9.14, "B2GP-PLYP-D3(BJ)": 9.09, "CCSD(T)": 9.17}, "agreement": "They agree on its sign, and span 0.13 eV (1% of ωB97M-V's).", "of_which_eV": {"zero-point": -0.03, "spin–orbit": 0.0}}]}], "notes": ["In ωB97M-V the lowest dissociative ionisation here is e⁻ + FeCl2 → FeCl⁺ + Cl + 2 e⁻, at 12.63 eV. It's the lowest in the other methods too.", "In ωB97M-V the lowest dissociative attachment here is e⁻ + FeCl2 → FeCl + Cl⁻, at 1.22 eV. It's the lowest in the other methods too."]}, "structures": [{"species": "FeCl2", "spin": "quintet", "⟨S²⟩_in_ωB97M-V": 6.01, "in_ωB97X-D3(BJ)": {"parts": [{"part": "Fe", "count": 1, "Hirshfeld_charge_e": 0.51, "Hirshfeld_spin": 3.72}, {"part": "Cl", "count": 2, "distances_Å": {"Fe–Cl": 2.137}, "Hirshfeld_charge_e": -0.26, "Hirshfeld_spin": 0.14}], "angles_degrees": {"Cl–Fe–Cl": [180]}, "zero_point_energy_eV": 0.064, "harmonic_wavenumbers_cm⁻¹": "85 86 353 504", "atoms_Å": "Fe 0.000 0.000 0.000; Cl 1.999 -0.182 0.734; Cl -1.999 0.182 -0.734"}}, {"species": "FeCl2⁺", "spin": "sextet", "⟨S²⟩_in_ωB97M-V": 8.77, "spins_relaxed": ["doublet", "quartet", "sextet"], "starts_relaxed": {"by the learned potential": 36, "by DFT": 13}, "in_ωB97X-D3(BJ)": {"parts": [{"part": "Fe", "count": 1, "Hirshfeld_charge_e": 0.87, "Hirshfeld_spin": 4.1}, {"part": "Cl", "count": 2, "distances_Å": {"Fe–Cl": 2.049}, "Hirshfeld_charge_e": 0.07, "Hirshfeld_spin": 0.45}], "angles_degrees": {"Cl–Fe–Cl": [141]}, "zero_point_energy_eV": 0.069, "harmonic_wavenumbers_cm⁻¹": "76 449 586", "atoms_Å": "Fe 0.000 0.000 0.000; Cl 1.919 -0.671 0.255; Cl -1.670 -0.372 -1.126"}}, {"species": "FeCl2⁻", "spin": "quartet", "⟨S²⟩_in_ωB97M-V": 3.83, "spins_relaxed": ["doublet", "quartet", "sextet"], "starts_relaxed": {"by the learned potential": 36, "by DFT": 9}, "in_ωB97X-D3(BJ)": {"parts": [{"part": "Fe", "count": 1, "Hirshfeld_charge_e": -0.12, "Hirshfeld_spin": 2.88}, {"part": "Cl", "count": 2, "distances_Å": {"Fe–Cl": 2.2}, "Hirshfeld_charge_e": -0.44, "Hirshfeld_spin": 0.06}], "angles_degrees": {"Cl–Fe–Cl": [180]}, "zero_point_energy_eV": 0.055, "harmonic_wavenumbers_cm⁻¹": "100 100 283 400", "atoms_Å": "Fe 0.000 0.000 0.000; Cl 2.046 -0.178 0.789; Cl -2.046 0.177 -0.789"}}], "notes_on_the_results": {"doubts": ["In the reference determinant of B2GP-PLYP-D3(BJ), FeCl2⁻ is a mixture of spins (⟨S²⟩ is 4.17, against 3.75 for a pure quartet), which makes B2GP-PLYP-D3(BJ) less sure.", "The methods disagree on the spin of FeCl: the quartet is lower in ωB97M-V, by up to 0.14 eV. The relaxed FeCl is taken as the sextet in every method.", "In the reference determinant of B2GP-PLYP-D3(BJ), FeCl2⁻ at the neutral's structure is a mixture of spins (⟨S²⟩ is 4.13, against 3.75 for a pure quartet), which makes B2GP-PLYP-D3(BJ) less sure."]}, "run_times": ["ωB97X-D3(BJ) relaxations of a neutral species, with its vibrations, and its single points in four functionals and with spin–orbit coupling, and its ions at that structure, its Hartree–Fock orbitals and its dipole in small fields, in PySCF, 3 runs (1 to 3 atoms): 20 to 442 s each on 4 vCPUs (AMD EPYC).", "CCSD(T) in a quadruple-zeta basis, in PySCF, 9 runs (2 to 3 atoms): 50 to 377 s each on 8 vCPUs (AMD EPYC).", "search over the ions' shapes, conformers and spins, with the learned potential OrbMol-v2 (3 atoms): 18 s on 4 vCPUs (AMD EPYC).", "ωB97X-D3(BJ) relaxations of a cation, with its vibrations, and its single points in four functionals and with spin–orbit coupling, in PySCF, 3 runs (1 to 3 atoms): 14 to 400 s each on 4 vCPUs (AMD EPYC).", "ωB97X-D3(BJ) relaxations of an anion, with its vibrations, and its single points in four functionals and with spin–orbit coupling, in PySCF, 3 runs (1 to 3 atoms): 13 to 336 s each on 4 vCPUs (AMD EPYC).", "CCSD(T) in a quadruple-zeta basis, in PySCF, 3 runs (1 atoms): 6 to 10 s each on 4 vCPUs (AMD EPYC)."]}